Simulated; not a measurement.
{"formula": "CsNa8B21O36", "space_group": "I-4", "property": "point defect", "of": {"defect": "interstitial H"}, "method": {"name": "HSE06 supercell at one k-point, with the atoms held where r²SCAN left them after a search in PBEsol, and corrected for its size", "program": "VASP 6.6.1, with our DFT code for the band gap and the permittivities, and pydefect 0.10.1 for the correction", "known_error": "Hydrogen's levels were 0.09 eV from measured ones on average in eight semiconductors, though in wide gaps it came out deep where a shallow state is also seen."}, "notes": ["Charges from +1 to −1 were calculated, in a supercell of 132 atoms whose images lie 11.1 Å apart. There, at one mean-value k-point, away from Γ, VASP relaxed eleven defect structures with PBEsol, and then, with r²SCAN, the best at each charge that the defect held. A relaxation stops, often at its first step in the second functional, once it is predicted to gain under 4 meV more in the first or 8 meV in the second, and that gain is counted. One that runs out of steps may have up to 50 meV left. The size correction (after Kumagai and Oba) uses a static permittivity of 7.7 to 8.4 by axis.", "Only its likeliest places were calculated, so a lower one may have been missed. Only the nearest neighbours are listed, so longer bonds may be left out.", "The remaining notes are on the crystal's structure and ground state.", "The gap in r²SCAN is typically 20 to 30% too narrow, by our tests."], "caution": "Some of these results are doubtful; see the notes after them.", "structure": {"cell": {"a": 15.045, "c": 6.599}, "sites": [["Cs", "2a", 0, 0, 0], ["Na", "8g", 0.1025, 0.3925, 0.9528], ["Na", "8g", 0.1734, 0.2119, 0.262], ["B", "2c", 0, 0.5, 0.25], ["B", "8g", 0.0177, 0.7851, 0.4811], ["B", "8g", 0.0463, 0.7374, 0.8413], ["B", "8g", 0.0878, 0.6135, 0.0722], ["B", "8g", 0.1044, 0.2131, 0.7226], ["B", "8g", 0.1182, 0.7688, 0.1728], ["O", "8g", 0.0258, 0.4225, 0.3735], ["O", "8g", 0.0414, 0.8021, 0.2892], ["O", "8g", 0.0501, 0.2436, 0.8709], ["O", "8g", 0.0559, 0.6407, 0.8878], ["O", "8g", 0.0708, 0.1952, 0.5305], ["O", "8g", 0.0722, 0.7503, 0.626], ["O", "8g", 0.1034, 0.7909, 0.9629], ["O", "8g", 0.1286, 0.6708, 0.2031], ["O", "8g", 0.193, 0.2024, 0.7541]], "relaxed_in": "r²SCAN", "starting_structure": "a calculated one from the Open Quantum Materials Database"}, "values": {"host_band_gap_eV": 6.55, "stable_charges": [1, -1], "transition_levels": [{"charges": "+1/-1", "above_valence_band_eV": 3.94, "below_conduction_band_eV": 2.62}]}, "ground_state": {"method": "r²SCAN", "program": "our DFT code", "energy_above_hull_meV_per_atom": 0, "magnetic_order": "none"}, "notes_on_the_results": {"notes": ["VASP then ran HSE06 on three of the defect's structures and on the perfect cell, with the atoms held. Those are the states that were stable in r²SCAN or might become so, and the hybrid hasn't tested any other charge. The valence-band top is the perfect cell's highest level, moved by r²SCAN's step from its k-point to the true top, and the gap of 6.6 eV is HSE06's by our DFT code.", "As the Fermi level rises through the gap, the defect's charge goes from +1 to −1. (+1/−1) lies 3.94 eV above the valence-band top and 2.62 eV below the conduction-band bottom. It takes more than one electron at once (negative U), and there the charge 0 lies 1.57 eV higher.", "Counting from the valence-band top, the study from r²SCAN's energies, in the same gap, has (+1/−1) at 3.87 eV.", "At a charge of +1, it has 1 O at 0.97 Å. At a charge of −1, it has 1 B at 1.24 Å.", "HSE06 often makes so wide a gap too narrow, by a few tenths of an eV or, in the widest, by over 2 eV, so levels may lie further from one edge or both than is given, and one just inside the true gap may be missed."]}, "run_times": {"this_property": ["Our DFT code, r²SCAN single point (66 atoms, 24 k-points): 8 s on 16 vCPUs (AMD EPYC).", "Our DFT code, HSE06 single point (66 atoms, 3×3×3 k-mesh): 4.5 min on 32 vCPUs (Intel Xeon).", "Our DFT code, r²SCAN single point with band energies (66 atoms, 24 k-points, bands at 4 k-points): 14 s on 16 vCPUs (AMD EPYC).", "Our DFT code, r²SCAN DFPT Γ-point phonons, permittivity and Born charges with their ground state (66 atoms, 24 k-points): 1.9 h on 16 vCPUs (AMD EPYC).", "pydefect, finite-size charge corrections, 13 runs: 2 to 4 s each on 4 vCPUs, summing to 40 s.", "Its runs, timed or not, include those on the perfect crystal, and the semilocal search for the defect's structures."]}}